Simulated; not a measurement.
{"material": "amorphous SiO₂/largely crystalline HfO₂ with an oxide layer of 50% C and 50% Sr", "family": "dipole layers between amorphous silica and largely crystalline hafnia", "design": {"dopant": "C", "codopant": "Sr", "share": 50}, "added_cations_1e14_per_cm2": {"C": 3.63, "Sr": 3.63}, "method": "Learned potentials made this structure. NEP89 quenched the two films, and PET-MAD relaxed them, and then, with every mass set to 25 u, melted the middle of the stack at 5000 K, held it at 3200 K for 4.5 ps, cooled it to 1400 K in 9 ps and then to 100 K, and relaxed it. r²SCAN at 500 eV (PAW, Γ point, dipole correction) then relaxed it for up to 12 steps, towards 0.12 eV/Å. Atoms tagged 0 stayed where the potentials put them, and those tagged 2 moved as one body. The undoped stacks' and crystalline oxides' values were calculated beforehand in the DFT code, with the same PAW files. A threshold shift is the vacuum step of a blank, which is the same stack with a layer of HfO₂, less this stack's. In trials with C alone, no chain of bonds joined the silica to the hafnia in 12 of 16 cells. The shift of such a cell is that of two separate faces with the oxide between them, and not of a bonded gate stack. About half of the carbon was free CO₂.", "check_against_measurements": "This method missed its check: for six elements, differences between mean shifts were 0.32 V off, where 0.25 was allowed and predicting no change gives 0.44. That supports a large change's direction, and not its size. The other quantities are unchecked. No measured shift was compared for C. Measured with Sr alone, in other stacks: the most negative of five caps of unknown dose (Kirsch et al., Applied Physics Letters, 2008), whose shifts were 0.25 to 0.6 V in size (Sivasubramani et al., VLSI Symposium 2007).", "limits": "There is no silicon channel, gate metal or fixed charge, and the layer was put at the interface by hand. The potentials have no explicit long-range electrostatics. PET-MAD's energies favour large dipoles more than r²SCAN's do, so it probably exaggerates differences between layers. The slab's free faces can set its gap. The melt's height is fixed by an assumed volume for each oxide, which the added thickness mostly repeats.", "note": "This is one small glass. Its step scatters from glass to glass by 0.6 to 1.2 V, depending on the layer, so only the mean of many is a prediction. A state's shares are as the DFT code divides it among the atoms, and another division would give other shares.", "zero_of_the_shifts": "The blank only adds HfO₂ to HfO₂, which should shift nothing, yet its vacuum step lies 0.26 ± 0.05 V from that of the stack with no layer, for an unknown cause. So the zero of these shifts is unsure by about that much, and those from the blank were mostly more negative than the measured ones.", "threshold_shift_of_all_cells_V": {"mean": -0.908, "standard_error": 0.102, "cells": 125, "mean_from_the_stack_with_no_layer": -0.639}, "r2SCAN": {"vacuum_step_hafnia_less_silica_eV": 1.847, "slab_gap_eV": 2.1, "highest_filled_state_shares": {"Si": 0.0, "O": 0.95, "Hf": 0.04, "Sr": 0.01, "C": 0.0}, "lowest_empty_state_shares": {"Si": 0.27, "O": 0.68, "Hf": 0.0, "Sr": 0.04, "C": 0.0}, "threshold_shift_V": -3.448, "largest_force_left_eV_per_angstrom": 6.647, "dopants": {"C": {"effective_coordination_number": 2.45, "oxygen_bond_angstrom": 1.219, "share_of_its_oxygens_on_Si": 0.2, "share_of_its_oxygens_on_Hf": 0.1}, "Sr": {"effective_coordination_number": 5.05, "oxygen_bond_angstrom": 2.49, "share_of_its_oxygens_on_Si": 0.18, "share_of_its_oxygens_on_Hf": 0.55}}, "Si_O_Si_bridges": 45, "oxygens_on_one_Si": 6, "O_O_bonds": 0}, "structure_from_the_learned_potentials": {"cell_angstrom": [10.5, 10.5, 30.0], "elements": "Si Si Si Si O Si O O O O O O O O Si O Si O O O O Si Si O Si O Si Si O Si O Si O O Si O O Si Si O Si O O O Si O Si O O O O O O O O Si O O O Si O O O O O O Si O O O Si O O O O Hf Hf Hf O O Hf O Hf O Hf O O Hf O O Hf Hf O O Hf Hf O O Hf Hf O O O O Hf O O Hf O Hf O O Hf O O O O O O O Hf O O O O Hf Hf O O O O O Hf Hf O O O O O O O O Hf Hf Sr O O C Sr C O O O Sr O O C C O O O Sr O O", "tags": "10110101010010101001100110010000001010010001110011011111001011010101111012222222211112211112212111111122111221212121221211121121221112221212222211111111111111111111", "positions_angstrom": [[8.058, 10.493, 11.385], [0.029, 0.477, 6.406], [7.306, 2.862, 11.113], [1.773, 2.74, 9.733], [0.359, 4.674, 5.766], [0.252, 1.298, 12.097], [9.82, 3.483, 7.788], [1.429, 0.119, 12.204], [0.684, 6.24, 7.976], [9.461, 0.315, 12.133], [0.181, 1.954, 5.754], [3.672, 9.9, 8.058], [10.058, 5.432, 12.85], [10.15, 7.222, 5.777], [4.621, 3.783, 9.725], [7.643, 7.976, 5.855], [0.07, 5.501, 9.223], [6.54, 6.491, 7.653], [8.519, 3.264, 5.486], [8.4, 10.178, 9.836], [9.38, 0.324, 19.029], [5.299, 6.483, 8.665], [2.772, 0.63, 7.456], [0.976, 4.141, 9.424], [1.36, 9.274, 11.242], [7.267, 3.893, 7.708], [9.726, 9.904, 8.926], [5.656, 10.323, 15.189], [4.418, 3.445, 8.157], [9.18, 8.419, 6.282], [9.658, 9.838, 5.606], [4.358, 3.107, 6.587], [4.987, 6.878, 5.575], [2.139, 1.494, 8.684], [9.31, 3.974, 13.17], [1.559, 10.446, 6.614], [7.113, 9.338, 12.007], [0.732, 6.16, 6.346], [6.57, 6.749, 6.065], [5.07, 7.952, 9.346], [3.713, 6.039, 6.237], [9.44, 8.628, 7.901], [3.912, 6.239, 7.841], [8.356, 3.027, 9.897], [4.078, 9.251, 9.621], [4.877, 8.019, 12.444], [8.556, 4.02, 8.663], [9.779, 0.637, 7.85], [7.938, 3.922, 12.206], [2.136, 5.766, 12.459], [2.232, 6.563, 5.844], [0.743, 2.045, 10.756], [5.219, 5.359, 9.851], [0.796, 8.058, 12.232], [7.233, 1.363, 11.611], [0.634, 6.436, 12.098], [7.074, 5.351, 5.415], [8.817, 5.601, 8.986], [10.264, 2.645, 12.996], [9.993, 3.36, 6.177], [0.319, 6.345, 10.542], [5.787, 3.172, 10.665], [3.708, 4.437, 5.889], [2.717, 8.849, 10.452], [3.584, 1.677, 6.498], [10.123, 4.551, 16.086], [7.146, 3.866, 6.083], [3.195, 3.323, 10.352], [4.891, 10.124, 10.762], [0.402, 9.586, 9.955], [5.435, 9.486, 12.247], [5.812, 2.971, 5.853], [4.128, 2.755, 20.288], [0.724, 6.664, 24.532], [7.727, 6.664, 24.525], [4.227, 0.045, 23.055], [5.976, 2.71, 24.155], [7.726, 0.047, 23.056], [5.976, 4.18, 22.762], [9.478, 6.709, 22.57], [9.475, 2.709, 24.162], [4.322, 6.442, 15.858], [4.233, 9.418, 19.351], [7.556, 0.287, 20.913], [0.564, 9.59, 18.882], [5.978, 6.708, 22.569], [9.477, 4.181, 22.771], [5.255, 1.671, 17.224], [0.93, 2.73, 20.167], [4.339, 5.489, 20.882], [7.739, 9.488, 19.385], [7.727, 5.295, 23.052], [7.722, 3.857, 24.582], [2.729, 5.405, 18.845], [0.727, 5.297, 23.058], [7.802, 4.272, 19.207], [4.308, 0.269, 20.96], [4.258, 8.03, 20.786], [4.375, 4.309, 18.997], [2.42, 1.502, 20.504], [6.013, 5.586, 18.798], [2.089, 6.801, 14.435], [2.473, 1.461, 22.573], [2.475, 9.433, 22.771], [9.581, 1.811, 20.367], [0.711, 0.303, 20.936], [5.823, 0.42, 18.805], [0.724, 0.047, 23.058], [5.978, 1.457, 22.572], [6.004, 6.88, 20.476], [2.472, 6.712, 22.574], [6.047, 8.352, 18.85], [4.226, 5.296, 23.054], [0.972, 1.966, 16.998], [4.228, 6.662, 24.528], [5.198, 10.414, 13.574], [9.475, 9.432, 22.766], [4.227, 3.855, 24.581], [2.94, 8.101, 18.615], [5.977, 9.43, 22.765], [6.01, 1.723, 20.473], [7.702, 2.842, 20.756], [9.233, 2.998, 18.784], [0.726, 1.415, 24.533], [9.22, 5.698, 18.892], [9.573, 6.917, 20.391], [2.476, 2.709, 24.158], [9.265, 8.348, 18.8], [7.725, 9.106, 24.583], [0.723, 9.107, 24.583], [7.736, 8.058, 20.787], [0.746, 5.65, 20.912], [2.509, 6.791, 20.318], [2.475, 7.96, 24.159], [4.227, 9.104, 24.582], [0.726, 3.857, 24.585], [7.644, 5.507, 20.918], [7.726, 1.414, 24.532], [2.565, 0.202, 18.99], [4.225, 1.413, 24.527], [2.476, 4.182, 22.769], [9.476, 1.46, 22.576], [5.977, 7.958, 24.155], [9.475, 7.958, 24.156], [6.798, 7.0, 16.771], [5.96, 5.773, 14.495], [3.932, 3.119, 17.384], [2.664, 6.118, 13.617], [2.708, 8.551, 16.195], [1.212, 1.408, 16.011], [8.538, 4.069, 14.599], [3.9, 5.602, 13.728], [6.428, 8.975, 15.512], [6.271, 6.302, 12.136], [0.812, 9.444, 17.032], [6.192, 2.955, 18.671], [4.778, 5.992, 14.817], [8.91, 4.433, 15.876], [7.936, 4.633, 16.657], [0.843, 8.036, 20.212], [6.34, 1.283, 15.616], [0.663, 4.309, 18.32], [4.353, 10.486, 16.278], [1.472, 0.932, 14.986]]}, "structure_after_r2SCAN": {"cell_angstrom": [10.5, 10.5, 30.0], "elements": "Si Si Si Si O Si O O O O O O O O Si O Si O O O O Si Si O Si O Si Si O Si O Si O O Si O O Si Si O Si O O O Si O Si O O O O O O O O Si O O O Si O O O O O O Si O O O Si O O O O Hf Hf Hf O O Hf O Hf O Hf O O Hf O O Hf Hf O O Hf Hf O O Hf Hf O O O O Hf O O Hf O Hf O O Hf O O O O O O O Hf O O O O Hf Hf O O O O O Hf Hf O O O O O O O O Hf Hf Sr O O C Sr C O O O Sr O O C C O O O Sr O O", "tags": "10110101010010101001100110010000001010010001110011011111001011010101111012222222211112211112212111111122111221212121221211121121221112221212222211111111111111111111", "positions_angstrom": [[8.082, 10.478, 11.38], [0.029, 0.477, 6.406], [7.337, 2.882, 11.136], [1.781, 2.727, 9.748], [0.359, 4.674, 5.766], [0.272, 1.237, 12.088], [9.82, 3.483, 7.788], [1.488, 0.109, 12.196], [0.684, 6.24, 7.976], [9.52, 0.202, 12.083], [0.181, 1.954, 5.754], [3.672, 9.9, 8.058], [10.236, 5.327, 12.574], [10.15, 7.222, 5.777], [4.638, 3.759, 9.732], [7.643, 7.976, 5.855], [0.1, 5.497, 9.233], [6.54, 6.491, 7.653], [8.519, 3.264, 5.486], [8.395, 10.145, 9.824], [9.819, 1.359, 18.219], [5.299, 6.483, 8.665], [2.772, 0.63, 7.456], [0.968, 4.112, 9.425], [1.381, 9.279, 11.213], [7.267, 3.893, 7.708], [9.726, 9.904, 8.926], [6.017, 11.079, 14.79], [4.418, 3.445, 8.157], [9.18, 8.419, 6.282], [9.658, 9.838, 5.606], [4.358, 3.107, 6.587], [4.987, 6.878, 5.575], [2.139, 1.494, 8.684], [9.442, 3.966, 13.086], [1.559, 10.446, 6.614], [7.042, 9.372, 11.943], [0.732, 6.16, 6.346], [6.57, 6.749, 6.065], [5.072, 7.948, 9.359], [3.713, 6.039, 6.237], [9.44, 8.628, 7.901], [3.912, 6.239, 7.841], [8.366, 3.018, 9.887], [4.094, 9.288, 9.59], [4.684, 8.368, 12.389], [8.556, 4.02, 8.663], [9.779, 0.637, 7.85], [8.008, 3.908, 12.22], [2.338, 5.958, 12.472], [2.232, 6.563, 5.844], [0.759, 2.001, 10.747], [5.182, 5.352, 9.834], [0.795, 8.074, 12.176], [7.318, 1.377, 11.604], [0.804, 6.446, 12.031], [7.074, 5.351, 5.415], [8.817, 5.601, 8.986], [10.266, 2.544, 12.971], [9.993, 3.36, 6.177], [0.535, 6.406, 10.451], [5.82, 3.174, 10.659], [3.708, 4.437, 5.889], [2.741, 8.878, 10.413], [3.584, 1.677, 6.498], [10.353, 5.584, 15.361], [7.146, 3.866, 6.083], [3.209, 3.302, 10.351], [4.923, 10.277, 10.585], [0.428, 9.604, 9.924], [5.403, 9.751, 12.134], [5.812, 2.971, 5.853], [4.553, 3.845, 19.45], [1.137, 7.726, 23.677], [8.14, 7.726, 23.67], [4.64, 1.107, 22.199], [6.389, 3.772, 23.3], [8.139, 1.109, 22.201], [6.389, 5.242, 21.907], [9.892, 7.771, 21.714], [9.888, 3.771, 23.306], [4.518, 7.39, 15.626], [4.622, 10.525, 18.395], [8.018, 1.392, 20.084], [1.04, 10.633, 18.062], [6.391, 7.77, 21.714], [9.89, 5.242, 21.916], [5.509, 2.741, 16.555], [1.341, 3.808, 19.378], [4.749, 6.553, 20.023], [8.138, 10.609, 18.566], [8.14, 6.357, 22.197], [8.135, 4.919, 23.727], [3.144, 6.571, 17.999], [1.14, 6.359, 22.202], [8.182, 5.293, 18.4], [4.708, 1.309, 20.067], [4.622, 9.075, 19.809], [4.779, 5.46, 18.196], [2.85, 2.594, 19.644], [6.464, 6.672, 17.985], [2.287, 7.2, 14.329], [2.886, 2.523, 21.717], [2.888, 10.495, 21.916], [10.008, 2.854, 19.545], [1.184, 1.346, 20.039], [6.324, 1.5, 18.041], [1.137, 1.109, 22.203], [6.391, 2.519, 21.717], [6.403, 7.983, 19.633], [2.886, 7.773, 21.719], [6.474, 9.438, 18.032], [4.639, 6.358, 22.198], [1.373, 2.886, 16.066], [4.641, 7.724, 23.672], [5.194, 10.806, 13.325], [9.888, 10.494, 21.911], [4.64, 4.917, 23.725], [3.027, 9.366, 17.842], [6.39, 10.491, 21.91], [6.411, 2.8, 19.68], [8.092, 3.918, 19.925], [9.657, 4.055, 17.958], [1.139, 2.477, 23.678], [9.581, 6.782, 17.987], [9.917, 7.959, 19.552], [2.889, 3.771, 23.303], [9.591, 9.389, 17.851], [8.138, 10.168, 23.727], [1.136, 10.169, 23.728], [8.155, 9.16, 19.951], [1.134, 6.7, 20.015], [2.835, 7.912, 19.494], [2.888, 9.022, 23.304], [4.64, 10.166, 23.726], [1.14, 4.919, 23.73], [8.095, 6.602, 20.064], [8.14, 2.476, 23.676], [3.022, 1.426, 18.032], [4.638, 2.475, 23.672], [2.889, 5.244, 21.914], [9.889, 2.522, 21.72], [6.39, 9.02, 23.3], [9.888, 9.02, 23.3], [7.986, 8.165, 16.311], [6.195, 6.44, 14.485], [4.238, 4.209, 16.589], [2.889, 6.442, 13.599], [2.921, 9.505, 15.372], [1.754, 2.195, 15.239], [8.943, 4.264, 14.576], [4.098, 5.944, 13.782], [7.17, 10.002, 14.93], [6.016, 6.55, 12.169], [1.103, 10.641, 16.141], [6.55, 4.031, 17.808], [5.033, 6.701, 14.803], [9.215, 5.194, 15.374], [8.209, 5.548, 16.042], [1.118, 9.112, 19.442], [6.365, 2.178, 14.849], [1.1, 5.372, 17.552], [4.852, 11.08, 16.016], [2.241, 1.7, 14.313]]}, "run_times": ["melt and quench of 2 cells with the learned potential PET-MAD, 64 runs (164 atoms): 3,120 to 6,365 s each on 4 vCPUs (AMD EPYC, Intel Xeon).", "r²SCAN relaxation, 126 runs (164 atoms): 110 to 1,113 s each on 16 vCPUs (AMD EPYC, Intel Xeon).", "HSE06 single point, 4 runs (164 atoms): 417 to 576 s each on 16 vCPUs (AMD EPYC)."]}